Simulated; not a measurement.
{"formula": "SrNi4Zn8", "space_group": "I4/mmm", "property": "electric field gradients and quadrupole couplings", "method": {"name": "r²SCAN", "program": "our DFT code", "known_error": "In our tests on 74 crystals, 83 quadrupole couplings of various elements lay typically 10% from the measured ones, and within 25% four times in five, though small ones can be far off."}, "notes": ["The gradients are for atoms at rest. Vzz is the tensor's principal value of largest size. A coupling is the size of eQVzz/h, for the isotope's tabulated quadrupole moment Q (Stone, IAEA, INDC(NDS)-0833, 2021). A site's number counts its element's sites in the structure's order.", "The gradient at Ni is less sure than the known error says. In our repeats of gradients over 0.3 × 10²¹ V/m² that passed our other checks, our DFT code's and VASP's sizes differed by over a quarter at 17 of 48 sites of Ni and 12 of 44 of Ir, against 4% of all others."], "caution": "Some of these results are doubtful; see the notes after them.", "structure": {"cell": {"a": 8.599, "c": 5.01}, "sites": [["Sr", "2a", 0, 0, 0], ["Ni", "8f", 0.25, 0.25, 0.25], ["Zn", "8i", 0.3437, 0, 0], ["Zn", "8j", 0.2666, 0.5, 0]], "relaxed_in": "r²SCAN", "starting_structure": "a calculated one from the Alexandria database"}, "values": {"sites": {"Sr": {"Vzz_1e21_V_per_m2": 5.74, "asymmetry": 0.0, "isotope": "87Sr", "quadrupole_coupling_size_MHz": 42.3, "highest_NQR_line_MHz": 7.05}, "Ni": {"Vzz_1e21_V_per_m2": -3.54, "asymmetry": 0.12, "isotope": "61Ni", "quadrupole_coupling_size_MHz": 13.9, "highest_NQR_line_MHz": 6.95}, "Zn1": {"Vzz_1e21_V_per_m2": -5.88, "asymmetry": 0.71, "Vzz_axis": "at right angles to c", "isotope": "67Zn", "quadrupole_coupling_size_MHz": 17.4, "highest_NQR_line_MHz": 4.82}, "Zn2": {"Vzz_1e21_V_per_m2": -6.9, "asymmetry": 0.69, "Vzz_axis": "at right angles to c", "isotope": "67Zn", "quadrupole_coupling_size_MHz": 20.4, "highest_NQR_line_MHz": 5.67}}}, "ground_state": {"method": "r²SCAN", "program": "our DFT code", "energy_above_hull_meV_per_atom": 39, "magnetic_order": "none"}, "notes_on_the_results": {"notes": ["At Sr and Ni, a coarser mesh of k-points may change the gradient by up to a quarter, or by 0.04 × 10²¹ V/m² where it is small."]}, "run_times": {"this_property": ["Our DFT code, r²SCAN single point with electric field gradients (13 atoms, 1,215 k-points): 12 s on 16 vCPUs (AMD EPYC).", "Our DFT code, r²SCAN single point with electric field gradients (13 atoms, 500 k-points): 26 s on 4 vCPUs (AMD EPYC).", "Together these used 4.9 vCPU-minutes."]}}